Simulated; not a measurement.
{"formula": "YSc5In3", "space_group": "P6_3/mcm", "property": "orbital make-up of the electronic states", "method": {"name": "r²SCAN, with Löwdin's projections of the states", "program": "our DFT code", "known_error": "In our tests on 61 crystals, our DFT code and VASP agreed within 0.05 eV on a centre and 1 point on a share nine times in ten, but another choice of orbitals often changes a share by 10 to 60% of itself, and typically moves a centre by 0.1 eV, or by 0.3 for an early metal's d and 0.7 for a metal's p."}, "notes": ["Our DFT code projects the states on free atoms' orbitals, made orthogonal by Löwdin's method, and our own script averages over energy, so counts and shares are approximate.", "A shell's centre is the mean energy of the middle 80% of its filled states, over all its element's atoms, and its marks are the means around their 10% and 90% points. Its count includes its share of the bonds, so a formally empty shell has one too.", "Energies are from the Fermi level, and states are counted down to −17 eV. A shell may have gaps between its marks, so its centre is a mean and needn't be a level. Weight in a distant band can pull a mark far out, and the centre too.", "Densities of states are of both spins, and are converged to about 5%, except beside narrow peaks and in dips. Those at the Fermi level are averaged over about 0.1 eV, so beside a steep edge they take in its tail.", "The rest of the states lies in shells that aren't named, such as most elements' outer s, or in no orbital, as between the atoms. Most metals' empty p shells aren't projected on, so their neighbours' counts and shares take in part of that weight.", "The d shells of Y and Sc are wide enough to take in part of the neighbours' states, so their weight in the filled states and at the Fermi level can be too high.", "These states are calculated without spin–orbit coupling, which would split In 5p."], "caution": "The crystal's structure or ground state is in some doubt; see the notes after the results.", "values": {"filled_shells": {"Y 4d": {"electrons_per_atom": 2.2, "centre_eV": -1.52, "lower_mark_eV": -4.8, "upper_mark_eV": -0.2}, "Sc 3d": {"electrons_per_atom": 1.8, "centre_eV": -1.19, "lower_mark_eV": -3.8, "upper_mark_eV": -0.2}, "In 5s": {"electrons_per_atom": 1.2, "centre_eV": -5.83, "lower_mark_eV": -6.8, "upper_mark_eV": -3.8}, "In 5p": {"electrons_per_atom": 2.8, "centre_eV": -1.81, "lower_mark_eV": -3.6, "upper_mark_eV": -0.7}}, "states_at_the_fermi_level_per_eV_per_atom": 0.89, "mean_states_per_eV_per_atom_in_ranges_from_the_fermi_level": {"−1.5 to 0 eV": 0.87, "−0.3 to 0 eV": 0.76, "0 to 0.3 eV": 0.83, "0 to 1.5 eV": 0.98}, "shares_at_the_fermi_level_percent": {"Sc 3d": 77, "Y 4d": 12, "In 5p": 6, "the rest": 6}, "states_at_the_fermi_level_per_eV_per_atom_of_its_element": {"Y 4d": 0.93, "Sc 3d": 1.23, "In 5s": 0.005, "In 5p": 0.16}}, "structure": {"cell": {"a": 8.806, "c": 6.422}, "sites": [["Y", "2b", 0, 0, 0], ["Sc", "4d", "1/3", "2/3", 0], ["Sc", "6g", 0.3389, 0, 0.25], ["In", "6g", 0.6662, 0, 0.25]], "relaxed_in": "r²SCAN", "starting_structure": "a calculated one from the Alexandria database"}, "ground_state": {"method": "r²SCAN", "program": "our DFT code", "energy_above_hull_meV_per_atom": 19, "magnetic_order": "ferromagnetic"}, "notes_on_the_results": {"notes": ["Within 1.5 eV of the Fermi level the density of states, per eV and atom and averaged over about 0.1 eV, is highest (1.49) at the upper end of that range. Within 1.5 eV of the Fermi level it is lowest (0.52) at −0.35 eV.", "The remaining notes are on the crystal's structure and ground state.", "DFT often gives a metal weak moments that the real one lacks, so this one's may not be real."]}, "run_times": {"this_property": ["Our DFT code, r²SCAN single point with density of states (18 atoms, 150 k-points, 810-point k-mesh for the density of states, spin-polarised): 55 s on 16 vCPUs (AMD EPYC)."]}}